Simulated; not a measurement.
{"formula": "Fe2B", "space_group": "I4/mcm", "property": "relaxed structure and ground state", "method": {"name": "PBE+D3", "program": "dft", "in_general": "The crystal is relaxed with density functional theory in a plane-wave PAW code, using PBE+D3, with spin. That is PBE, a GGA functional, with the D3(BJ) correction for dispersion forces. DFT starts from a learned potential's guess (PET-MAD or PET-OMat) where that lies near the starting structure, and from the starting structure too where the guess goes far. A few collinear magnetic orders are tried wherever a moment survives, and the relaxation keeps the starting symmetry unless such an order lowers it. All this is at 0 K, for perfectly ordered crystals, without zero-point energy, spin–orbit coupling or a Hubbard U."}, "structure": {"cell": {"a": 5.006, "c": 4.183}, "sites": [["Fe", "8h", 0.1659, 0.6659, 0], ["B", "4a", 0, 0, 0.25]], "relaxed_in": "PBE+D3", "starting_structure": "a measured one from the Crystallography Open Database", "before_relaxation": {"space_group": "I4/mcm", "cell": {"a": 5.109, "c": 4.249}, "sites": [["Fe", "8h", 0.1661, 0.6661, 0], ["B", "4a", 0, 0, 0.25]]}}, "values": {"volume_Å3_per_atom": 8.74, "density_g_per_cm3": 7.76, "formation_energy_eV_per_atom": -0.35, "band_gap_eV": 0.0, "magnetic_order": "ferromagnetic", "net_spin_moment_μB_per_formula_unit": 3.47, "largest_atomic_spin_moment_μB": 1.77}, "measured": ["Measured at an unlisted temperature: a = 5.109 Å and c = 4.249 Å (Anisotropy in single-crystal refractory compounds, Proceedings of an international symposium 1, 3, 1968; COD 1511153). The relaxed volume is 5.5% smaller. In the measured cell, the relaxed fractional coordinates put every atom within 0.01 Å of its measured place."], "notes_on_the_results": {"notes": ["Relaxed Fe₂B: space group I4/mcm, 6 atoms in the primitive cell, 8.74 Å³ per atom, 7.76 g/cm³", "Neighbours: Fe has 4 B at 2.14 Å and 11 Fe at 2.35 to 2.67 Å. B has 2 B at 2.09 Å and 8 Fe at 2.14 Å.", "Formation energy: −0.350 eV per atom, from ferromagnetic bcc Fe (space group Im-3m) and α-rhombohedral B (space group R-3m).", "Magnetism: ferromagnetic, with a net moment of 3.47 μB per formula unit (μ₀M = 1.543 T). The moments within atomic spheres, whose radii are about 0.4 of each atom's shortest bond and so grow with it, are Fe 1.77, B −0.11 μB.", "This is the lowest state found from 16 collinear starts. On the structure relaxed from parallel spins, rougher runs with fewer k-points give the states these energies in meV per Fe, by the share of Fe–Fe pairs that are opposed: parallel, 0; none at 2.35 Å, half at 2.41 Å and none at 3.73 Å, +72; none at 2.35 Å, none at 2.41 Å and all at 3.73 Å (1.8 μB on only half of the Fe), +85; none at 2.35 Å, half at 2.41 Å and all at 3.73 Å, +91; all at 2.35 Å, half at 2.41 Å and half at 3.73 Å (0.6 to 1.6 μB on Fe), +115. With each relaxed and with the full k-points, the best other state of short period lies 72 meV per Fe higher. An order that turns over less often, as with two layers up and two down, or unevenly, as with one spin in four, lies closer to parallel spins, at +67 meV per Fe with the full k-points, but isn't counted as the best other state. The list leaves out further states, from +125 up.", "Band gap (PBE+D3): none, so it is a metal. The density of states at the Fermi level, averaged over about 0.1 eV, is 0.79 per eV per atom. Its spin polarisation is 20%, in favour of the minority spin."]}, "run_times": {"this_calculation": ["PBE+D3 single point, 19 runs: from 4 s (6 atoms, 192 k-points, spin-polarised) to 23 s (12 atoms, 384 k-points, spin-polarised, light settings) on 4 vCPUs, summing to 2.5 min.", "PBE+D3 single point, 3 runs (spin-polarised): from 5 s (12 atoms, 864 k-points) to 7 s (24 atoms, 392 k-points) on 16 vCPUs (AMD EPYC), summing to 18 s.", "PBE+D3 relaxation (6 atoms, 9×9×9 k-mesh, spin-polarised, 9 steps): 10 s on 4 vCPUs (AMD EPYC).", "PBE+D3 relaxation, 3 runs (spin-polarised): from 8 s (12 atoms, 360 k-points, 7 steps) to 36 s (12 atoms, 360 k-points, 10 steps) on 16 vCPUs, summing to 57 s.", "PBE+D3 single point (6 atoms, 9×9×9 k-mesh, spin-polarised, light settings): 65 s on 4 vCPUs (Intel Xeon).", "PBE+D3 single point (6 atoms, 9×9×9 k-mesh, spin-polarised, light settings): 19 s on 16 vCPUs (AMD EPYC).", "PBE+D3 single point with band energies (6 atoms, 12×12×12 k-mesh, bands at 349 k-points, spin-polarised): 12 s on 4 vCPUs (AMD EPYC).", "s-dftd3, D3 dispersion energies at several volumes (6 atoms): 1 s on 4 vCPUs (AMD EPYC).", "Together these used 41 vCPU-minutes."]}}